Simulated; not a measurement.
{"step": "Si• + H₂S → Si–SH + H", "site": "a dangling bond on Si, backed by three O", "place": "4.3 Å into the amorphous SiO₂ from interface 2, strained Si₀.₇₅Ge₀.₂₅(110) under SiO₂", "stack": "SiO₂ on strained Si₀.₇₅Ge₀.₂₅(110)", "series": ["a molecule that passivates one dangling bond and frees an H atom (at H127, a dangling bond on Si, backed by three O) in a stack of SiO₂ on strained Si₀.₇₅Ge₀.₂₅(110), by the molecule", "the step X• + H₂S → X–SH + H (X is the site's own atom), at the dangling bonds in a stack of SiO₂ on strained Si₀.₇₅Ge₀.₂₅(110)", "X• + H₂S → X–SH + H (X is the site's own atom), at the dangling bond that H127 leaves in a stack of SiO₂ on Si(110), and in stacks of the same bonding, by the channel's share of Ge"], "model": "The clean cell has 231 atoms and is 10.9 × 11.5 Å in the plane. It repeats 19 Å of Si₀.₇₅Ge₀.₂₅ and 12 Å of amorphous SiO₂, with no vacuum. In the plane the Si₀.₇₅Ge₀.₂₅ has r²SCAN's lattice constant of Si (a = 5.444 Å). The alloy has its share of Ge in each plane, at random, but its atoms that bond to the film's anions are all Si, and so are those that bear H. Its band edges are those of a 16-atom cell, which in r²SCAN lay within 0.06 eV (about 10% of the gap) of the mean of six random 64-atom ones. The film is one small, fully bonded network of about 2.3 g/cm³, which stands in for the glass. The channel's atoms with one, two and three bonds to O number 10, 1 and 0 at interface 1, and 10, 0 and 0 at interface 2. The cell has the bonds of a model of SiO₂ on Si(110). That is one of 48 networks that were annealed by switching bonds under a model of springs, with six H atoms on chosen sorts of site. The learned potential PET-MAD relaxed the lowest, and r²SCAN chose among eight for a low energy, a clean gap, a small field in the channel and a usual density. The cell was aged until 47 anneals and pushes with PET-MAD proposed nothing that r²SCAN put 0.01 eV lower. r²SCAN then relaxed its atoms and its period. A real interface has many local structures, and this is only one.", "method": "Plane-wave PAW DFT in our DFT code, with waves that fade out about a cutoff of 510 eV and end at 561, the one k-point (¼, ¼, ¼) and 0.01 eV of Gaussian smearing. A model of springs sketched routes for this step, with its possible partners and the sides from which they meet. A learned potential followed those, and proposed 4 routes. The meta-GGA r²SCAN took a single point at each one's top, and relaxed the ends of the lowest 3, with all atoms free in a fixed lattice. It ran a climbing-image nudged elastic band of five inner images on 2 of them, and the one with about the lowest top is given, with a preference for the named bonds and for low ends. That path's top came before one of its bonds broke, so it was run again for the part in which that breaks, which is the part given. The screened hybrid HSE06 then relaxed that route's ends and band again. The values in the double range-separated hybrid HISS and the long-range corrected hybrid LC-ωPBE are single points on HSE06's structures. The values in r²SCAN+rVV10 and the GGA RPBE are single points on r²SCAN's structures. The periodic images of each stage's fitted dipole are removed by this study's own model of layered dielectrics. Every functional's start, top and end were solved with a search for lower electronic states. This is one step at one site of one model, and another mechanism can be lower. The energies have no vibrations, tunnelling or temperature.", "known_errors": "Against 10 measured activation energies of H₂'s reaction with dangling bonds and of the H's loss, with zero-point terms, HSE06 was 0.35 eV off on average (16% of their size). That missed our marks, but beat predicting no change between like cases. The others' mean misses were: HISS 0.36 eV (17%), r²SCAN 0.39 eV (18%). At the Si and Ge of a channel, its barriers counted from H₂ in the gas were on average 0.33 eV too low (21%), and its energies to free an H atom 0.48 eV too high (18%). Some of the measured barriers count from H₂ dissolved in the oxide, which could move that first error by 0.1 eV (6%) either way. Those are all in Si, SiGe, SiC or SiO₂, and no other material's, passivant's or step's energy was checked. In 162 cases drawn at random, a wider search from another seed found a top over 0.1 eV lower in r²SCAN for 11, by up to 1.05 eV (65% of its barrier). In 124 cases, VASP's r²SCAN barrier on the same structures differed by 0.01 eV on average (0.9%). A site alone was relaxed once from the clean stack's structure, with no search for lower forms. ", "notes": ["In HSE06 and r²SCAN the step between the relaxed ends differs from its name, as Si126–S232 is bonded at both ends.", "In r²SCAN the program warned that an end may lie above its minimum, which would make the barrier from it too low.", "In r²SCAN an atom over 5 Å away moves by over 0.4 Å between the ends, so the energies may include a change in the stack itself.", "This is only the part of a route in which S232–H234 breaks, and its start is a well on that route. ", "In r²SCAN another route's start, with the reactants placed otherwise, lies 0.14 eV under this one's, so the barrier from there is that much higher.", "In HSE06, HISS, LC-ωPBE, r²SCAN, r²SCAN+rVV10 and RPBE the start has an electron in the stack's own bands, or on atoms further from the site. Its energy then may depend on this thin cell, so no barrier or reaction energy uses it."], "conventions": "The reaction energy is the end's less the start's. Each is this route's own local minimum, with the reactants or the products side by side, and their lowest form can lie well under it. Atoms keep their numbers in the clean stack, but for added ones and the site's own H, which follow those, and z runs across the layers. Each near atom is given in one periodic image, so a bond may cross the cell's edge. An IAO charge is an atom's charge in our DFT code's intrinsic atomic orbitals.", "bonds_in_HSE06": {"broken": ["S232–H234"]}, "paths": {"HSE06": {"distance_along_it_angstrom": [0.0, 0.69, 1.46, 2.1, 2.99, 4.03, 5.01], "uncorrected_energy_eV": [0.0, 0.04, 0.72, 0.56, 0.46, 0.29], "lengths_angstrom": {"Si126–S232": [2.23, 2.23, 2.16, 2.08, 2.08, 2.08, 2.08], "S232–H234": [1.35, 1.35, 1.47, 2.18, 2.83, 3.71, 4.61]}}, "r²SCAN": {"distance_along_it_angstrom": [0.0, 0.79, 1.56, 2.33, 3.25, 4.89, 5.41], "uncorrected_energy_eV": [0.0, 0.09, 0.59, 0.44, 0.37, 0.25], "lengths_angstrom": {"Si126–S232": [2.24, 2.25, 2.17, 2.09, 2.08, 2.08, 2.08], "S232–H234": [1.35, 1.36, 1.5, 2.32, 2.96, 4.48, 4.51]}}}, "hydrogen's_vibrations_in_r²SCAN": {"moving_atoms_with_all_others_held": ["H234"], "harmonic_modes_per_cm": {"start": [672, 856, 2586], "top": [417, 807, 1075], "end": [125, 249, 385]}, "note": "The top's unstable mode needs atoms that are held here, so it isn't among these, and the top's zero-point term keeps a mode too many.", "zero_point_energy_to_add_eV": {"barrier": {"H": -0.112, "D": -0.08}, "reverse_barrier": {"H": 0.095, "D": 0.068}, "reaction_energy": {"H": -0.208, "D": -0.147}}}, "electrons_in_HSE06": {"gap of Si₀.₇₅Ge₀.₂₅, eV": 0.9, "start": {"iao_charges": {"H233": 0.16, "H234": 0.17, "Si126": 1.69}, "hirshfeld_spins": {"Si39": 0.01, "Si60": 0.01, "Si70": 0.01, "Si48": 0.01}}, "top": {"iao_charges": {"S232": 0.01, "H233": 0.1, "H234": -0.03, "Si126": 1.54}, "hirshfeld_spins": {"H234": 0.19, "Si126": 0.15}, "localised orbitals over the valence edge of Si₀.₇₅Ge₀.₂₅": [{"eV": 1.35, "spin": "up", "filling": 0.93, "largest_shares": {"H234": 0.24, "S232": 0.24, "Si126": 0.14, "H233": 0.05}}]}, "end": {"iao_charges": {"S232": -0.31, "H233": 0.14, "H234": 0.01, "Si126": 1.59}, "hirshfeld_spins": {"H234": 0.81}, "localised orbitals over the valence edge of Si₀.₇₅Ge₀.₂₅": [{"eV": -2.02, "spin": "down", "filling": 1.0, "largest_shares": {"S232": 0.47}}, {"eV": -2.02, "spin": "up", "filling": 1.0, "largest_shares": {"S232": 0.47}}]}}, "ends_in_HSE06": {"start": [{"atom": "S232", "bonds_angstrom": {"H233": 1.342, "H234": 1.347, "Si126": 2.229}, "bond_angles_degrees": [94.5, 94.8, 97.6]}, {"atom": "H233", "bonds_angstrom": {"S232": 1.342}}, {"atom": "H234", "bonds_angstrom": {"S232": 1.347}}, {"atom": "Si126", "bonds_angstrom": {"O208": 1.56, "O172": 1.572, "O204": 1.591, "S232": 2.229}, "bond_angles_degrees": [98.5, 102.3, 110.1, 112.2, 114.8, 116.6]}], "end": [{"atom": "S232", "bonds_angstrom": {"H233": 1.341, "Si126": 2.078}, "bond_angles_degrees": [93.6]}, {"atom": "H233", "bonds_angstrom": {"S232": 1.341}}, {"atom": "H234", "bonds_angstrom": {}}, {"atom": "Si126", "bonds_angstrom": {"O208": 1.59, "O172": 1.602, "O204": 1.629, "S232": 2.078}, "bond_angles_degrees": [105.9, 106.2, 108.0, 110.7, 112.3, 113.3]}]}, "near_atoms_in_HSE06_angstrom": {"start": {"H234": [0.36, -0.28, 0.49], "S232": [1.05, 0.15, 1.56], "H233": [2.14, 0.48, 0.85], "O206": [0.21, 2.35, 0.04], "O167": [-2.38, -0.7, -0.47], "O180": [1.48, 1.05, -1.91], "O194": [1.93, -1.33, -1.15], "O162": [-1.82, 1.72, 1.54], "Si141": [2.49, -1.41], "Si132": [2.6, -0.11, -1.96], "Si126": [1.72, -1.89, 2.17], "O223": [-2.04, 1.15, -2.36], "Si156": [-3.04, 0.02, -1.77], "Si139": [2.15, -2.8, -0.57], "O204": [2.55, -2.57, 1.0], "O208": [-2.52, 2.44], "O190": [3.89, -1.12], "O196": [-1.29, 0.61, 3.87], "Si147": [-1.07, -3.32, 2.43], "O222": [-3.18, -1.06, -2.95], "O164": [3.06, 1.85, 2.76], "O172": [2.5, -1.59, 3.51], "O218": [0.87, 1.94, 4.21], "O207": [1.6, -2.78, -3.61], "Si155": [2.34, -1.64, -4.49], "O201": [4.98, 1.6, 0.87], "Si149": [4.37, 2.52, 2.06], "O170": [1.32, -0.77, -5.38], "O227": [-1.99, -2.22, -5.16], "Si143": [3.94, -1.68, 4.23]}, "top, those over 0.1 Å from the start": {"H234": [0.0, 0.0, 0.0], "S232": [0.59, -0.15, 1.34], "H233": [1.66, 0.56, 0.95], "O206": [0.24, 2.45, 0.07], "O208": [0.46, -2.74, 2.6]}, "end, those over 0.1 Å from the start": {"H234": [-0.95, -2.97], "S232": [0.73, -0.09, 1.44], "H233": [1.84, 0.66, 1.54], "O194": [1.98, -1.4, -1.22], "Si126": [1.67, -1.8, 2.15], "O208": [0.51, -2.81, 2.55]}}, "other_routes_in_r²SCAN": ["Its top lies 0.08 eV under the given one's, and in it Si126–S232 doesn't change as named."], "run_times": ["r²SCAN relaxation in our DFT code (231 atoms): 51 s on 16 vCPUs (AMD EPYC).", "r²SCAN single point with a search for lower states in our DFT code, 2 runs (230 to 231 atoms): 155 to 240 s each on 16 vCPUs (AMD EPYC).", "sketches of the reaction's routes from a model of springs: 6 s on 2 vCPUs (AMD EPYC).", "searches for saddles and their ends with a learned potential, and not DFT (233 atoms): 142 s on one shared H100.", "r²SCAN single point in our DFT code, 4 runs (233 atoms): 88 to 575 s each on 16 vCPUs (AMD EPYC, Intel Xeon).", "r²SCAN relaxation of a reaction's end in our DFT code, 11 runs (230 to 233 atoms): 152 to 462 s each on 16 vCPUs (AMD EPYC, Intel Xeon).", "r²SCAN elastic band in our DFT code, 3 runs (233 atoms): 2,005 to 7,557 s each on 32 vCPUs (AMD EPYC, Intel Xeon).", "r²SCAN single point with a search for lower states in our DFT code, 3 runs (233 atoms): 13 to 20 s each on one H100.", "HSE06 relaxation in our DFT code (231 atoms): 279 s on 16 vCPUs (AMD EPYC).", "HSE06 single point with a search for lower states in our DFT code, 2 runs (230 to 231 atoms): 30 to 31 s each on one H200.", "HSE06 relaxation of a reaction's end in our DFT code, 2 runs (233 atoms): 27 to 28 s each on one H100.", "HSE06 elastic band in our DFT code (233 atoms): 487 s on one H100.", "HSE06 single point with a search for lower states in our DFT code, 3 runs (233 atoms): 39 to 69 s each on one H100.", "HSE06 relaxation of a reaction's end in our DFT code (230 atoms): 19 s on one H200.", "HISS single point with a search for lower states in our DFT code, 4 runs (230 to 233 atoms): 48 to 103 s each on one H100.", "HISS single point with a search for lower states in our DFT code (231 atoms): 48 s on one H200.", "RPBE single point with a search for lower states in our DFT code, 3 runs (233 atoms): 12 to 17 s each on one H100.", "RPBE single point with a search for lower states in our DFT code, 2 runs (230 to 231 atoms): 116 to 168 s each on 16 vCPUs (AMD EPYC).", "r²SCAN+rVV10 single point with a search for lower states in our DFT code, 3 runs (233 atoms): 14 to 22 s each on one H100.", "r²SCAN+rVV10 single point with a search for lower states in our DFT code, 2 runs (230 to 231 atoms): 125 to 265 s each on 16 vCPUs (AMD EPYC).", "LC-ωPBE single point with a search for lower states in our DFT code, 3 runs (233 atoms): 72 to 134 s each on one H100.", "LC-ωPBE single point with a search for lower states in our DFT code, 2 runs (230 to 231 atoms): 73 to 74 s each on one H200.", "r²SCAN displacements of hydrogen in our DFT code, 3 runs (233 atoms): 438 to 1,866 s each on 16 vCPUs (Intel Xeon, Intel Xeon Platinum 8259CL)."]}